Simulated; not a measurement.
{"series": "Core levels after adsorption of substituted benzenes on bare NiAl(110)", "what_changes": "the substituent", "about": "These values are gathered from the members' own records, and the series may have further members that aren't given here. A pair of members is compared in the methods that have both. The methods disagree on it if two put it in opposite orders, each by more than any stated margin, and it's otherwise too close to tell if one is within that margin. Signs are counted likewise. A percentage is null where the mean size is within the margin. Agreement between methods doesn't show that they're right.", "quantities": [{"quantity": "shift of the named atom's line from the free molecule's, in eV", "methods_and_checks": ["Plane-wave PAW DFT in VASP 6.6.1, as the difference of total energies with and without a core hole, corrected on a surface for the hole's periodic images. Each functional takes the same structure, which r²SCAN+rVV10 in our DFT code relaxed, mostly from a learned potential's proposal. Each element's binding energies are tied to one measured line, so the functionals' agreement on their size shows little, and it's their changes between members that test them. The runs have a frozen core, and on our test molecules r²SCAN's 2p shifts of Al, Si, P and S were on average 6 to 7% larger than all-electron PySCF's, by up to 0.6 eV, and some metals' were off by as large a share or more. A small shift whose initial- and final-state parts nearly cancel can be off by a larger one. A member with unlike atoms of an element gives the sort that its note names. Unless the quantity names an element, that atom can be of another element from one member to the next, as the one that binds comes first. Outside metals each face has its own zero, its vacuum level, so a change of binding energy between faces includes that of their potentials, and spectra wouldn't show it as it stands. Members can differ in their site and coverage, and their own records have the known errors."], "members": [{"member": "aniline", "note": "1s of N in aniline, bonded to 2 H and C, and to Al of the surface; counted from free aniline's N bonded to 2 H and C; its sort is unchecked against measurements", "r²SCAN": 0.09, "RPBE": -0.09, "PBEsol": 0.0}, {"member": "phenol", "note": "1s of O in phenol, bonded to H and C, and to Al of the surface; counted from free phenol's O bonded to H and C; its sort is unchecked against measurements", "r²SCAN": -0.66, "RPBE": -0.85, "PBEsol": -0.75}], "agreement": {"margin": 0.1, "all methods": {"on_each_member's_sign": {"agree": 1, "disagree": 0, "too_close_to_tell": 1}, "on_each_pair's_order": {"agree": 1, "disagree": 0}}, "RPBE against r²SCAN": {"on_each_member's_sign": {"agree": 1, "disagree": 0, "too_close_to_tell": 1}, "on_each_pair's_order": {"agree": 1, "disagree": 0}, "mean_difference": -0.185, "mean_absolute_difference_as_percent_of_the_mean_size": 49.3, "mean_absolute_difference_in_changes_between_members_as_percent_of_their_mean_size": 1.3}, "PBEsol against r²SCAN": {"on_each_member's_sign": {"agree": 1, "disagree": 0, "too_close_to_tell": 1}, "on_each_pair's_order": {"agree": 1, "disagree": 0}, "mean_difference": -0.09, "mean_absolute_difference_as_percent_of_the_mean_size": 24.0, "mean_absolute_difference_in_changes_between_members_as_percent_of_their_mean_size": 0.0}}}, {"quantity": "C 1s binding energy from the Fermi level, in eV", "methods_and_checks": ["Plane-wave PAW DFT in VASP 6.6.1, as the difference of total energies with and without a core hole, corrected on a surface for the hole's periodic images. Each functional takes the same structure, which r²SCAN+rVV10 in our DFT code relaxed, mostly from a learned potential's proposal. Each element's binding energies are tied to one measured line, so the functionals' agreement on their size shows little, and it's their changes between members that test them. The runs have a frozen core, and on our test molecules r²SCAN's 2p shifts of Al, Si, P and S were on average 6 to 7% larger than all-electron PySCF's, by up to 0.6 eV, and some metals' were off by as large a share or more. A small shift whose initial- and final-state parts nearly cancel can be off by a larger one. A member with unlike atoms of an element gives the sort that its note names. Unless the quantity names an element, that atom can be of another element from one member to the next, as the one that binds comes first. Outside metals each face has its own zero, its vacuum level, so a change of binding energy between faces includes that of their potentials, and spectra wouldn't show it as it stands. Members can differ in their site and coverage, and their own records have the known errors."], "members": [{"member": "aniline", "note": "1s of C in aniline, bonded to 2 C and N; its sort is unchecked against measurements", "r²SCAN": 285.87, "RPBE": 285.76, "PBEsol": 285.87}, {"member": "phenol", "note": "1s of C in phenol, bonded to 2 C and O; its sort is unchecked against measurements", "r²SCAN": 286.37, "RPBE": 286.24, "PBEsol": 286.34}], "agreement": {"margin": 0.1, "all methods": {"on_each_member's_sign": {"agree": 2, "disagree": 0}, "on_each_pair's_order": {"agree": 1, "disagree": 0}}, "RPBE against r²SCAN": {"on_each_member's_sign": {"agree": 2, "disagree": 0}, "on_each_pair's_order": {"agree": 1, "disagree": 0}, "mean_difference": -0.12, "mean_absolute_difference_as_percent_of_the_mean_size": 0.0, "mean_absolute_difference_in_changes_between_members_as_percent_of_their_mean_size": 4.0}, "PBEsol against r²SCAN": {"on_each_member's_sign": {"agree": 2, "disagree": 0}, "on_each_pair's_order": {"agree": 1, "disagree": 0}, "mean_difference": -0.015, "mean_absolute_difference_as_percent_of_the_mean_size": 0.0, "mean_absolute_difference_in_changes_between_members_as_percent_of_their_mean_size": 6.0}}}, {"quantity": "shift from the substrate's own line, of a surface atom that the species has changed, in eV", "methods_and_checks": ["Plane-wave PAW DFT in VASP 6.6.1, as the difference of total energies with and without a core hole, corrected on a surface for the hole's periodic images. Each functional takes the same structure, which r²SCAN+rVV10 in our DFT code relaxed, mostly from a learned potential's proposal. Each element's binding energies are tied to one measured line, so the functionals' agreement on their size shows little, and it's their changes between members that test them. The runs have a frozen core, and on our test molecules r²SCAN's 2p shifts of Al, Si, P and S were on average 6 to 7% larger than all-electron PySCF's, by up to 0.6 eV, and some metals' were off by as large a share or more. A small shift whose initial- and final-state parts nearly cancel can be off by a larger one. A member with unlike atoms of an element gives the sort that its note names. Unless the quantity names an element, that atom can be of another element from one member to the next, as the one that binds comes first. Outside metals each face has its own zero, its vacuum level, so a change of binding energy between faces includes that of their potentials, and spectra wouldn't show it as it stands. Members can differ in their site and coverage, and their own records have the known errors."], "members": [{"member": "aniline", "note": "2p3/2 of surface Al bonded to 6 Ni and 2 Al, and to N of the species; its sort is unchecked against measurements", "r²SCAN": 0.3, "RPBE": 0.29, "PBEsol": 0.3}, {"member": "phenol", "note": "2p3/2 of surface Al bonded to 6 Ni and 4 Al, and to O of the species; its sort is unchecked against measurements", "r²SCAN": 0.3, "RPBE": 0.3, "PBEsol": 0.31}], "agreement": {"margin": 0.1, "all methods": {"on_each_member's_sign": {"agree": 2, "disagree": 0}, "on_each_pair's_order": {"agree": 0, "disagree": 0, "too_close_to_tell": 1}}, "RPBE against r²SCAN": {"on_each_member's_sign": {"agree": 2, "disagree": 0}, "on_each_pair's_order": {"agree": 0, "disagree": 0, "too_close_to_tell": 1}, "mean_difference": -0.005, "mean_absolute_difference_as_percent_of_the_mean_size": 1.7, "mean_absolute_difference_in_changes_between_members_as_percent_of_their_mean_size": null}, "PBEsol against r²SCAN": {"on_each_member's_sign": {"agree": 2, "disagree": 0}, "on_each_pair's_order": {"agree": 0, "disagree": 0, "too_close_to_tell": 1}, "mean_difference": 0.005, "mean_absolute_difference_as_percent_of_the_mean_size": 1.7, "mean_absolute_difference_in_changes_between_members_as_percent_of_their_mean_size": null}}}]}